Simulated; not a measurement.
{"formula": "Ca3TbTi4O12", "space_group": "Pm", "property": "magnetic ground state among collinear orders", "method": {"name": "r²SCAN+U (U = 1.4 eV on Ti)", "program": "our DFT code", "known_error": "On oxides and halides with a U in our tests, it told rightly whether a magnet has a net moment or is an antiferromagnet in 158 of 184, missed measured ordered moments by 0.3 μB on average, and gave an order to 10 of 11 that really have none. Its competing phases and elements may have used any of our builds. Put on one zero, their energies agreed within 0.13 meV per atom in nine of ten, but about one magnetic run in fifty ended in another state."}, "notes": ["The moments are spins alone, and a site's is that within a sphere whose radius is about 0.4 of its atom's shortest bond.", "A label such as Ti1 counts that element's sites, in the structure's order.", "The polarisation is averaged over about 0.1 eV.", "Tb is calculated as trivalent, with its 4f electrons held in the core, so their moment and levels are left out. Its PAW file is pslibrary's, regenerated with an added f projector that was set by agreement with VASP."], "caution": "Some of these results are doubtful; see the notes after them.", "structure": {"cell": {"a": 5.36, "b": 7.65, "c": 5.491, "beta": 90.17}, "sites": [["Ca", "1a", 0, 0, 0], ["Ca", "1a", 0.4809, 0, 0.4967], ["Ca", "1b", 0.5029, 0.5, 0.5931], ["Tb", "1b", 0.9802, 0.5, 0.1036], ["Ti", "2c", 0.4893, 0.248, 0.0437], ["Ti", "2c", 0.9938, 0.2481, 0.5482], ["O", "1a", 0.5706, 0, 0.0681], ["O", "1a", 0.9088, 0, 0.5675], ["O", "1b", 0.0752, 0.5, 0.5194], ["O", "1b", 0.3979, 0.5, 0.021], ["O", "2c", 0.1941, 0.2127, 0.2486], ["O", "2c", 0.2894, 0.2071, 0.7496], ["O", "2c", 0.7032, 0.2993, 0.3315], ["O", "2c", 0.7921, 0.2987, 0.8428]], "relaxed_in": "r²SCAN+U (U = 1.4 eV on Ti)", "starting_structure": "a guess, made by putting other elements into another crystal's structure, and relaxing or resizing it with learned potentials"}, "values": {"magnetic_order_without_4f_moments": "ferromagnetic", "kind_of_order_is_decided_in_this_method": true, "net_moment_without_4f_moments_μB_per_formula_unit": 1.0, "magnetisation_without_4f_moments_T": 0.052, "site_moments_without_4f_moments_μB": {"Ti1": 0.19, "Ti2": 0.2}, "spin_polarisation_at_fermi_level_percent_without_4f_moments": 99, "whole_band_gap_of_the_insulating_spin_eV": 3.64, "list_of_orders": [{"order": "parallel spins", "energy_meV_per_magnetic_atom": 0}, {"order": "spins opposed in all of the Ti2–Ti2 pairs at 3.85 Å, all of the Ti1–Ti1 pairs at 3.86 Å and none of the Ti2–Ti2 pairs at 5.36 Å", "energy_meV_per_magnetic_atom": 6.8}, {"order": "spins opposed in all of the Ti2–Ti2 pairs at 3.85 Å and all at 5.36 Å (0.2 μB on only half of the Ti)", "energy_meV_per_magnetic_atom": 14.8}]}, "ground_state": {"method": "r²SCAN+U", "program": "our DFT code", "energy_above_hull_meV_per_atom": 0}, "notes_on_the_results": {"notes": ["By their coarse meshes of k-points, the list's energies can be several meV off.", "The pairs that O bridges at over 140° are Ti–O–Ti at 3.80 Å (152 to 153°) and 3.85 Å (149 to 153°).", "This is the lowest state found from 32 collinear starts. The list's distances and energies, per Ti, are from rougher runs with fewer k-points, on the structure relaxed from parallel spins. With the two compared states relaxed and with the full k-points, the best other state, which has no moments, lies 13.1 meV per Ti higher. An order that turns over less often, as with two layers up and two down, or unevenly, as with one spin in four, lies closer to parallel spins, at +6.2 meV per Ti with the full k-points, but isn't counted as the best other state. The list leaves out further states, from +15.0 up.", "The electrons with a U may settle in several states, and this is the lowest that a search found in this cell.", "The ground state's Fermi level lies about 0.6 eV above a gap of about 2.9 eV, with 1 electron between them for every 20 atoms. It is a half-metal, with its gap in the minority spin.", "The crystal comes out as a metal with its U, which suits insulators: a U favours moments, and an order of charges or orbitals that would open a gap can be missed."]}}